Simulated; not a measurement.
{"formula": "BaZn2O3", "space_group": "Immm", "property": "point defect", "of": {"defect": "La on Ba's site"}, "method": {"name": "r²SCAN supercell at one k-point, searched from several starting structures in PBEsol, relaxed in VASP, given its energies by single points in our DFT code, corrected for its size, and set against HSE06's band edges", "program": "VASP 6.6.1 for the supercells' structures, with our DFT code for their energies, our DFT code for the band edges and the permittivity, and pydefect 0.10.1 for the correction", "known_error": "Twenty donors' levels were 0.15 eV from measured ones on average, but the seven deeper than 0.1 eV were 0.4 off and the worst 1.4; formation energies were 0.5 eV off for Schottky and Frenkel pairs, nearly all in halides, and a like calculation of neutral oxygen vacancies was 0.8 eV off. All those tests but the oxygen vacancies' had VASP's energies for the supercells, and not our DFT code's. The cells weren't relaxed again in our DFT code, which would usually change the energies only slightly."}, "notes": ["Charges from +1 to −1 were calculated, in a supercell of 54 atoms whose images lie 9.9 Å apart. There, at one mean-value k-point, away from Γ, VASP relaxed ten defect structures with PBEsol, and then, with r²SCAN, the best at each charge that the defect held. A relaxation stops, often at its first step in the second functional, once it is predicted to gain under 4 meV more in the first or 8 meV in the second, and that gain is counted. One that runs out of steps may have up to 50 meV left. The size correction (after Kumagai and Oba) uses a static permittivity of 16 to 39 by axis.", "The remaining notes are on the crystal's structure and ground state.", "The gap of an oxide of Zn, Cd, In or tetravalent Sn in r²SCAN is often half the real one."], "caution": "Some of these results are doubtful; see the notes after them.", "values": {"host_band_gap_eV": 3.15, "stable_charges": [1, 0], "further_charges_may_be_stable": true, "transition_levels": [{"charges": "+1/0", "above_valence_band_eV": 3.14, "below_conduction_band_eV": 0.01, "kind": "shallow donor"}], "formation_energy_with_fermi_level_at_valence_band_top_eV": {"+1": -1.38, "0": 1.77}, "formation_energy_with_fermi_level_in_mid_gap_eV": 0.2, "growth_for_these_energies": {"favours_the_defect": "most", "chemical_potentials_from_elements_at_0_K_eV": {"La": -4.43, "Ba": -2.54}, "in_equilibrium_with": ["the phases into which the crystal would decompose, in its place", "solid ZnO from the Materials Project", "solid BaZnO₂ from the Materials Project", "solid BaZn₁₃ from the Materials Project", "solid BaLa₂ZnO₅ from the Materials Project"]}}, "structure": {"cell": {"a": 3.531, "b": 4.31, "c": 10.47}, "sites": [["Ba", "2a", 0, 0, 0], ["Zn", "4i", 0, 0, 0.3111], ["O", "2c", 0.5, 0.5, 0], ["O", "4j", 0.5, 0, 0.2146]], "relaxed_in": "r²SCAN", "starting_structure": "a calculated one from the Alexandria database"}, "ground_state": {"method": "r²SCAN", "program": "our DFT code", "energy_above_hull_meV_per_atom": 23, "magnetic_order": "none"}, "notes_on_the_results": {"notes": ["Aligned by the mean electrostatic potential, HSE06's valence-band top lies 0.84 eV below r²SCAN's, and its conduction-band bottom 0.24 eV above r²SCAN's, whose gap is 2.07 eV with the supercell's settings. Unless it is said below, a deep level stays put while those edges move, so its depth changes by that edge's shift.", "The formation energies and levels are from single points in our DFT code with r²SCAN, at the same k-point, on the structures that VASP relaxed: the perfect cell's and the defect's at a charge of +1. The elements' energies are our DFT code's too, as the chemical potentials are. The structures, the spins, the orbitals that decide which states count and the band masses are VASP's. So are r²SCAN's own gap and band edges above.", "The level (+1/0) is shallow: no deeper state of its electron was found by a search that began in PBEsol, and a hydrogen-like model with a calculated band mass of 0.32 free-electron masses binds it by under 0.01 eV.", "At a charge of +1, it has 8 O at 2.56 to 2.75 Å and 2 Zn at 3.26 Å, where Ba had 8 O at 2.79 to 2.86 Å and 2 Zn at 3.26 Å.", "These energies put the crystal 23 meV per atom above its competing phases of other formulas, which is within the functional's error, so it is taken as level with them, which narrows the chemical potentials' range or fixes them.", "Where La has a partly filled d or f shell, its levels are less sure, since r²SCAN misplaces such a shell. At a charge of −1 the extra electrons spread widely from each of the search's usual starting structures that settled in PBEsol, whose conduction band lies too low. So four distorted starting structures were relaxed again at a k-point where that band lies 0.47 eV higher. None gave a settled structure with those electrons localised in the gap. A DX centre isn't ruled out.", "O₂ is taken as no richer than at 1000 K and 1 bar, and all else is at 0 K. With the Fermi level less than 1.38 eV above the valence-band top its energy is below zero, so it would form until it had pushed the Fermi level back.", "Only the nearest neighbours are listed, so longer bonds may be left out. HSE06 often makes so wide a gap too narrow, by a few tenths of an eV or, in the widest, by over 2 eV, so levels may lie further from one edge or both than is given, and one just inside the true gap may be missed. The edges' error also passes into the formation energies of charged states, and of those with a shallow or localised carrier."]}, "run_times": {"this_property": ["Our DFT code, r²SCAN single point, 3 runs: from 3 s (6 atoms, 128 k-points) to 26 s (54 atoms, 1 k-point) on 4 vCPUs, summing to 43 s.", "Our DFT code, HSE06 single point (6 atoms, 128 k-points): 16 s on 16 vCPUs (AMD EPYC).", "Our DFT code, r²SCAN single point with band energies (6 atoms, 243 k-points, bands at 4 k-points): 7 s on 4 vCPUs (Intel Xeon).", "Our DFT code, r²SCAN DFPT Γ-point phonons, permittivity and Born charges with their ground state (6 atoms, 200 k-points, further k-points of its own for the field's response): 15 s on 16 vCPUs (AMD EPYC).", "pydefect, finite-size charge corrections, 9 runs: 2 s each on 4 vCPUs (AMD EPYC), summing to 18 s.", "Its runs, timed or not, include those on the perfect crystal, and any on an element, but not those behind its hull of competing phases."]}}